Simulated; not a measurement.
{"series": "Selective deposition: HfCp₂Cl₂ [dichlorobis(cyclopentadienyl)hafnium], after each inhibitor, on two surfaces. The first is bare Ru(0001), and the second is amorphous HfO₂ with 6.7 OH per nm²", "what_changes": "the inhibitor", "about": "These values are gathered from the members' own records, and the series may have further members that aren't given here. A pair of members is compared in the methods that have both. The methods disagree on it if two put it in opposite orders, each by more than any stated margin, and it's otherwise too close to tell if one is within that margin. Signs are counted likewise. A percentage is null where the mean size is within the margin. Agreement between methods doesn't show that they're right.", "quantities": [{"quantity": "the inhibitor's binding energy on the first clean surface less that on the second, in eV, which is negative where the first binds it more strongly", "methods_and_checks": ["Plane-wave PAW DFT, on periodic slabs. Learned potentials quenched any glass and proposed the poses and paths, and r²SCAN+rVV10 refined the lowest, so it gives the structures, bond lengths and charges. The other functionals' energies are single points on those structures, with hybrids only where the slab has a gap. A lower pose or path may exist, and only a few sorts of first reaction were searched. This method's transition states missed our check against measurements: r²SCAN+rVV10 put 18 of 19, mostly of small molecules on silicon and metals, lower against the gas than experiments do, and was off by 0.38 eV on average (76% of their mean size, or 3.7 decades in a rate at 250 °C), and rev-vdW-DF2 by 0.30 eV (59%). A second check judged r²SCAN+rVV10's mean errors by pass marks that we fixed beforehand. Its measurements are mostly of small molecules, and its desorptions mostly of weakly bound ones, near 200 K. The 55 free-energy barriers to desorption from metals were 22% off, mostly too high, which passes, but is no better than guessing one value for all (rev-vdW-DF2 was 30% off, mostly too low, and misses). Without Au and Ag r²SCAN+rVV10's error is 32%, which would miss. The 31 on bare oxides and graphite were 18% off, which passes (rev-vdW-DF2 was 29% off, and misses). The 20 prefactors of desorption were 1.5 decades off, mostly too high, which only just passes, but is no better than guessing one value for all. The 16 free-energy barriers to a first reaction on metals were 26% off, mostly too low, which misses (rev-vdW-DF2 was 26% off, mostly too low, and misses). The 14 free-energy barriers to a layer's decomposition on metals were 51% off, mostly too high, which misses, and is no better than guessing one value for all (rev-vdW-DF2 was 50% off, and misses). The worst was four times too high, in a perfect layer that left its fragments no free site, and 3 more layers gave no value. The 10 chances that a precursor reacts at a collision were 4.2 decades off, too high in 8, which misses, and is no better than guessing one value for all (rev-vdW-DF2 was 4.0 decades off, too high in 8, and misses). About half of those references are our estimates from the dose that saturates a face, whereas the calculation is for its best site. The 12 chances that H₂ or CH₄ reacts at a collision with a metal were 1.6 decades off, too high in 12, which passes (rev-vdW-DF2 was 1.0 decades off, too high in 10, and passes). The 43 full layers' densities were 27% off, which misses. On metals the outcome was right for 42 of 43 molecules that react on heating, and 18 of 27 that leave whole, which misses. Another 5 of its slowest cases hadn't ended. No rate was checked for a precursor of Mo, Ru or Hf, on a native oxide, or for any precursor on a layer. These are calculated steps on ideal slabs, and no forecast of whether or where a film grows, even where the methods agree. A rule that we built on such steps called 22 of 50 published cases of selective deposition rightly (44%), where always saying “no selectivity” gets 25."], "members": [{"member": "AcOH [acetic acid]", "r²SCAN+rVV10": 0.22, "rev-vdW-DF2": 0.22, "optB88-vdW": 0.34}, {"member": "BuSH [butanethiol]", "r²SCAN+rVV10": -0.98, "rev-vdW-DF2": -0.82, "optB88-vdW": -0.54}, {"member": "Hacac [acetylacetone (enol)]", "r²SCAN+rVV10": -0.76, "rev-vdW-DF2": -0.5, "optB88-vdW": -0.07}, {"member": "SiMe₂(NMe₂)₂ [bis(dimethylamino)dimethylsilane]", "r²SCAN+rVV10": -0.84, "rev-vdW-DF2": -0.67, "optB88-vdW": -0.39}, {"member": "SiMe₃(NMe₂) [(dimethylamino)trimethylsilane]", "r²SCAN+rVV10": -0.28, "rev-vdW-DF2": -0.22, "optB88-vdW": 0.03}, {"member": "aniline", "r²SCAN+rVV10": -2.08, "rev-vdW-DF2": -1.85, "optB88-vdW": -1.33}], "agreement": {"margin": 0.05, "all methods": {"on_each_member's_sign": {"agree": 5, "disagree": 0, "too_close_to_tell": 1}, "on_each_pair's_order": {"agree": 15, "disagree": 0}}, "rev-vdW-DF2 against r²SCAN+rVV10": {"on_each_member's_sign": {"agree": 6, "disagree": 0}, "on_each_pair's_order": {"agree": 15, "disagree": 0}, "mean_difference": 0.147, "mean_absolute_difference_as_percent_of_the_mean_size": 17.1, "mean_absolute_difference_in_changes_between_members_as_percent_of_their_mean_size": 13.3}, "optB88-vdW against r²SCAN+rVV10": {"on_each_member's_sign": {"agree": 5, "disagree": 0, "too_close_to_tell": 1}, "on_each_pair's_order": {"agree": 15, "disagree": 0}, "mean_difference": 0.46, "mean_absolute_difference_as_percent_of_the_mean_size": 53.5, "mean_absolute_difference_in_changes_between_members_as_percent_of_their_mean_size": 31.4}}}]}